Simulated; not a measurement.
{"formula": "CuGaTeSe", "space_group": "Cc", "property": "refractive index and optical absorption", "method": {"name": "r²SCAN+rVV10 by independent particles, moved to HSE06's gap, without excitons, local fields, phonons or spin–orbit coupling", "program": "dft", "known_error": "In our tests on 54 crystals with direct gaps over 1.2 eV, it missed the refractive index measured below the gap by 3% on average, while Abbe numbers were about a quarter too high, and absorption near the edge was often only half the measured."}, "notes": ["The onsets share the error of HSE06's gap. In our tests on 80 compounds of Cu or Ag, HSE06 missed the measured gap by 0.35 eV on average, and was usually too narrow.", "The remaining notes are on the crystal's structure and ground state.", "r²SCAN+rVV10 puts Cu's and Ag's filled d levels too high, so such a compound's gap is typically 0.6 to 1.1 eV too narrow, and can close."], "caution": "Some of these results are doubtful; see the notes after them.", "values": {"refractive_index_at_long_wavelengths": 3.05, "electronic_permittivity": 9.3, "refractive_index_at_589_nm": 3.63, "refractive_index_at_589_nm_by_polarisation": {"perpendicular to the bc plane": 3.55, "along b": 3.6, "along c": 3.72}, "birefringence_at_long_wavelengths": 0.049, "birefringence_at_589_nm": 0.172, "abbe_number": null, "onset_of_direct_absorption_at_1_per_μm_eV": 1.47, "onset_above_band_gap_eV": 0.11, "onset_of_direct_absorption_at_10_per_μm_eV": 2.32, "direct_absorption_at_589_nm_per_μm": 6.2, "efficiency_of_an_ideal_solar_cell_0.5_μm_thick_by_direct_absorption_percent": 30.0}, "structure": {"cell": {"a": 8.189, "b": 8.187, "c": 7.026, "beta": 125.01}, "sites": [["Cu", "4a", 0, 0.138, 0], ["Ga", "4a", 0.0242, 0.3854, 0.4995], ["Te", "4a", 0.1337, 0.1195, 0.7503], ["Se", "4a", 0.1417, 0.3725, 0.2492]], "relaxed_in": "r²SCAN+rVV10", "starting_structure": "a calculated one from the Open Quantum Materials Database"}, "ground_state": {"method": "r²SCAN+rVV10", "program": "dft", "energy_above_hull_meV_per_atom": 14, "magnetic_order": "none"}, "notes_on_the_results": {"notes": ["Every transition is moved up by 0.69 eV, which makes the least direct gap 1.36 eV, as in HSE06. That is also its band gap.", "The transition across r²SCAN+rVV10's least direct gap, at Γ, is allowed: its Kane energy 2|p|²/m is 2.57 eV, as a mean over polarisations. Another strong transition lies only 0.11 eV higher, and isn't counted.", "Some polarisation reaches 1 per μm at 1.39 eV, and at 1.50 eV all of them do, a spread of 0.11 eV. The first polarisation lies at 48° from c and the last at 7° from a, 84° apart.", "Up to 8 eV, the mean ε₂, smoothed, has peaks of 10 at 2.7 eV and 12 at 5.6 eV.", "Light of 589 nm lies above the direct gap, so the index there is the real part of a complex one, which we haven't tested and which can change fast with the wavelength. The mean index rises by 0.5665 from 656 to 486 nm, for an Abbe number of 4.6, which doesn't count, since the crystal absorbs at or near those wavelengths.", "Sunlight (AM1.5G) offers 34.3 mA/cm² above the band gap of 1.36 eV, of which a film 500 nm thick on a mirror, with no reflection at its front, absorbs 30.7. With only the radiative loss of a perfect absorber with that gap, a film's efficiency would be 30.0%. That is as uncertain as the absorption near the edge.", "The shift exceeds the gap that it corrects, so the strength of the absorption near the edge is uncertain. If p, d or f levels of Te form a band edge, spin–orbit coupling mixes them, which can shrink the spread between polarisations.", "Spin–orbit coupling, which is left out, narrows the least direct gap by 0.14 eV, and may move the onsets by as much."]}, "run_times": {"this_property": ["HSE06 single point with band energies (8 atoms, 75 k-points, bands at 2 k-points): 36 s on 16 vCPUs (AMD EPYC).", "r²SCAN+rVV10 single point with independent-particle optics, 2 runs (8 atoms, 180 k-points): 38 s (1 k-point for the optics, 13 empty bands) and 13 min (36 empty bands) on 4 vCPUs (AMD EPYC).", "Together these used 65 vCPU-minutes."]}}